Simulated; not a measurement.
{"formula": "Rb2PdF6", "space_group": "Fm-3m", "property": "point defect", "of": {"defect": "interstitial Li"}, "method": {"name": "r²SCAN supercell at one k-point, searched from several starting structures in PBEsol, corrected for its size, and set against HSE06's band edges", "program": "VASP 6.6.1, with our DFT code for the band edges and the permittivity, and pydefect 0.10.1 for the correction"}, "notes": ["Charges from +1 to −1 were calculated, in a supercell of 54 atoms whose images lie 10.5 Å apart. There, at one mean-value k-point, away from Γ, VASP relaxed seven defect structures with PBEsol, and then, with r²SCAN, the best at each charge that the defect held. A relaxation stops, often at its first step in the second functional, once it is predicted to gain under 4 meV more in the first or 8 meV in the second, and that gain is counted. One that runs out of steps may have up to 50 meV left. The size correction (after Kumagai and Oba) uses a static permittivity of 4.9.", "Only its likeliest places were calculated, so a lower one may have been missed. Only the nearest neighbours are listed, so longer bonds may be left out. In such a compound of Pd, HSE06's gap may be too wide as well as too narrow, and the levels' depths err with it. The edges' error also passes into the formation energies of charged states, and of those with a shallow or localised carrier.", "The remaining notes are on the crystal's structure and ground state.", "In our tests on compounds of Rh, Ir, Pd, Pt or Au with oxygen or a halogen, the gap in r²SCAN was typically 30 to 50% narrower than HSE06's, which may itself be too wide."], "caution": "Some of these results are doubtful; see the notes after them.", "structure": {"cell": {"a": 8.538}, "sites": [["Rb", "8c", 0.25, 0.25, 0.25], ["Pd", "4a", 0, 0, 0], ["F", "24e", 0.2246, 0, 0]], "relaxed_in": "r²SCAN", "starting_structure": "a calculated one from the Materials Project"}, "values": {"host_band_gap_eV": 4.61, "stable_charges": [1, 0], "further_charges_may_be_stable": true, "transition_levels": [{"charges": "+1/0", "above_valence_band_eV": 2.38, "below_conduction_band_eV": 2.23, "kind": "electron localised at the defect"}], "formation_energy_with_fermi_level_at_valence_band_top_eV": {"+1": -3.0, "0": -0.62}, "formation_energy_with_fermi_level_in_mid_gap_eV": -0.69, "growth_for_these_energies": {"favours_the_defect": "most", "chemical_potentials_from_elements_at_0_K_eV": {"Li": -4.13}, "in_equilibrium_with": ["solid LiF from the Materials Project", "solid Rb₂PdF₄ from OQMD"]}, "unpaired_electrons": {"+1": 0, "0": 1}, "capture_of_a_carrier": {"charge_before": 0, "captures": "hole", "zero_phonon_line_eV": 2.38, "relaxation_energy_eV": 1.43, "mean_phonon_energy_meV": 43, "huang_rhys_factor": 32.9, "classical_barrier_to_nonradiative_capture_eV": 0.16, "emission_peak_if_radiative_eV": 0.95, "emission_width_at_300_K_eV": 0.71}}, "ground_state": {"method": "r²SCAN", "program": "our DFT code", "energy_above_hull_meV_per_atom": 0, "magnetic_order": "none"}, "notes_on_the_results": {"notes": ["Its formation energy is below zero at every Fermi level, so either the crystal takes up this defect in bulk, or a competing phase that would limit it isn't listed.", "Aligned by the mean electrostatic potential, HSE06's valence-band top lies 1.32 eV below r²SCAN's, and its conduction-band bottom 0.54 eV above r²SCAN's, whose gap is 2.75 eV with the supercell's settings. Unless it is said below, a deep level stays put while those edges move, so its depth changes by that edge's shift.", "At the level (+1/0) the electron is localised on a single Pd (one with 6 F neighbours). Its energy is taken from the orbital that it fills, in the distorted cell with that orbital empty, since r²SCAN would spread it out, and moves with the conduction-band bottom from r²SCAN to HSE06. It isn't known whether the defect can turn negative, since no starting structure put a second electron into the first one's distortion.", "At a charge of +1, it has 6 F at 2.13 to 2.21 Å. At a charge of 0 the defect has the localised electron. 56% of its orbital is on one Pd, with 30% in all on two F nearby. The Pd's 6 bonds to F, of 1.91 to 1.96 Å, lengthen by between 0.04 and 0.26 Å.", "From its element at 0 K, whatever else that would form, it costs 4.13 eV less.", "At a charge of 0 the defect can capture a hole from the valence-band top, which frees 2.38 eV. The atoms then move, by 3.7 amu^½ Å in mass-weighted distance, and give 1.43 eV to phonons, so the emission peaks at 0.95 eV. Of that relaxation, 0.42 eV is the correction for the cell's size, mostly for the ions' polarisation beyond it. The motion and its forces are only those within the cell. By the forces that set off that motion, the phonons' mean energy is 43 meV, and so the Huang–Rhys factor is 33. That makes the band 0.59 eV wide at half its height in the cold, and 0.71 eV at 300 K. The two states' parabolas cross 0.16 eV up, which is the classical barrier to capture without light. Any error in HSE06's gap passes into these energies. Stiff modes rule the phonons' mean energy, so the Huang–Rhys factor is a lower bound. The hole is taken from its band's edge, though by this method it first traps itself in this crystal, by 0.88 eV, which would lower the zero-phonon line by as much. In our tests in GaN, this method's emission peaks were 0.15 to 0.9 eV too low.", "By this method an electron also traps itself in the perfect crystal, by 1.33 eV, so no more than the rest of its depth binds it to the defect.", "F₂ is taken as no richer than at 1000 K and 1 bar, and all else is at 0 K. With the Fermi level less than 3.00 eV above the valence-band top its energy is below zero, so it would form until it had pushed the Fermi level back.", "Another form of this crystal is 2 meV per atom lower, so this one may be unstable to a distortion that this supercell can't hold."], "on_the_method": {"known_error": "This sort of defect wasn't checked systematically, but donors' levels deeper than 0.1 eV were 0.4 eV from measured ones on average, and anion vacancies' 0.6 eV; formation energies were 0.5 eV off for Schottky and Frenkel pairs, nearly all in halides, and a like calculation of neutral oxygen vacancies was 0.8 eV off."}}, "run_times": {"this_property": ["Our DFT code, r²SCAN single point (9 atoms, 4×4×4 k-mesh): 6 s on 4 vCPUs (AMD EPYC).", "Our DFT code, HSE06 single point (9 atoms, 4×4×4 k-mesh): 11 s on 16 vCPUs (AMD EPYC).", "Our DFT code, r²SCAN single point with band energies (9 atoms, 5×5×5 k-mesh, bands at 4 k-points): 7 s on 4 vCPUs (AMD EPYC).", "Our DFT code, r²SCAN DFPT Γ-point phonons, permittivity and Born charges with their ground state (9 atoms, 5×5×5 k-mesh, further k-points of its own for the field's response): 17 s on 16 vCPUs (AMD EPYC).", "pydefect, finite-size charge corrections, 17 runs: 2 to 3 s each on 4 vCPUs (AMD EPYC), summing to 36 s.", "Its runs, timed or not, include those on the perfect crystal, and any on an element, but not those behind its hull of competing phases."]}}